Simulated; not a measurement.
{"formula": "Y6Zn2S", "space_group": "P2_1/c", "property": "orbital make-up of the electronic states", "method": {"name": "r²SCAN, with Löwdin's projections of the states", "program": "our DFT code", "known_error": "In our tests on 61 crystals, our DFT code and VASP agreed within 0.05 eV on a centre and 1 point on a share nine times in ten, but another choice of orbitals often changes a share by 10 to 60% of itself, and typically moves a centre by 0.1 eV, or by 0.3 for an early metal's d and 0.7 for a metal's p."}, "notes": ["Our DFT code projects the states on free atoms' orbitals, made orthogonal by Löwdin's method, and our own script averages over energy, so counts and shares are approximate.", "A shell's centre is the mean energy of the middle 80% of its filled states, over all its element's atoms, and its marks are the means around their 10% and 90% points. Its count includes its share of the bonds, so a formally empty shell has one too.", "In our tests against measurement (in arXiv:1505.05245 and arXiv:2007.11150), r²SCAN put the d states of Zn and Cd 1.6 to 3.2 eV too high.", "Energies are from the Fermi level, and states are counted down to −17 eV. A shell may have gaps between its marks, so its centre is a mean and needn't be a level. Weight in a distant band can pull a mark far out, and the centre too.", "Densities of states are of both spins, and are converged to about 5%, except beside narrow peaks and in dips. Those at the Fermi level are averaged over about 0.1 eV, so beside a steep edge they take in its tail.", "The rest of the states lies in shells that aren't named, such as most elements' outer s, or in no orbital, as between the atoms. Most metals' empty p shells aren't projected on, so their neighbours' counts and shares take in part of that weight.", "The d shell of Y is wide enough to take in part of the neighbours' states, so its weight in the filled states and at the Fermi level can be too high."], "caution": "The crystal's structure or ground state is in some doubt; see the notes after the results.", "structure": {"cell": {"a": 6.534, "b": 7.392, "c": 12.12, "beta": 123.83}, "sites": [["Y", "4e", 0.1112, 0.1734, 0.44], ["Y", "4e", 0.2695, 0.6949, 0.4352], ["Y", "4e", 0.3955, 0.0358, 0.2558], ["Zn", "4e", 0.1955, 0.1065, 0.7575], ["S", "2a", 0, 0, 0]], "relaxed_in": "r²SCAN", "starting_structure": "a calculated one from the Alexandria database"}, "values": {"filled_shells": {"Y 4d": {"electrons_per_atom": 2.2, "centre_eV": -1.42, "lower_mark_eV": -5.0, "upper_mark_eV": -0.3}, "Zn 3d": {"electrons_per_atom": 9.9, "centre_eV": -7.18, "lower_mark_eV": -7.2, "upper_mark_eV": -7.1}, "S 3p": {"electrons_per_atom": 4.6, "centre_eV": -5.14, "lower_mark_eV": -5.7, "upper_mark_eV": -3.6}}, "states_at_the_fermi_level_per_eV_per_atom": 0.5, "mean_states_per_eV_per_atom_in_ranges_from_the_fermi_level": {"−1.5 to 0 eV": 0.83, "−0.3 to 0 eV": 0.65, "0 to 0.3 eV": 0.67, "0 to 1.5 eV": 0.95}, "shares_at_the_fermi_level_percent": {"Y 4d": 82, "the rest": 17}, "states_at_the_fermi_level_per_eV_per_atom_of_its_element": {"Y 4d": 0.62, "Zn 3d": 0.008, "S 3p": 0.022}}, "ground_state": {"method": "r²SCAN", "program": "our DFT code", "energy_above_hull_meV_per_atom": 35, "magnetic_order": "ferromagnetic"}, "notes_on_the_results": {"notes": ["Within 1.5 eV of the Fermi level the density of states, per eV and atom and averaged over about 0.1 eV, is highest (1.21) at −0.70 eV. It stays above half of that from −1.33 to −0.12 eV. Within 1.5 eV of the Fermi level it is lowest (0.50) at +0.05 eV.", "The remaining notes are on the crystal's structure and ground state.", "DFT often gives a metal weak moments that the real one lacks, so this one's may not be real."]}, "run_times": {"this_property": ["Our DFT code, r²SCAN single point with density of states (18 atoms, 120 k-points, 630-point k-mesh for the density of states, spin-polarised): 4.0 min on 16 vCPUs (AMD EPYC)."]}}